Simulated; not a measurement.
{"formula": "Cu2GaAlSe2S2", "space_group": "C2", "property": "band gap under pressure", "method": {"name": "r²SCAN, from cells of slightly less and more volume with the shape and atoms relaxed, at 0 K", "program": "dft", "known_error": "In our tests of r²SCAN on nine mostly stiff crystals without moments, the gap's dE/d ln V was on average 1.0 eV from the measured one and its dE/dP 7 meV per GPa, though a soft crystal's error per GPa can be many times that."}, "notes": ["The remaining notes are on the crystal's structure and ground state.", "r²SCAN puts Cu's and Ag's filled d levels too high, so such a compound's gap is typically 0.6 to 1.1 eV too narrow, and can close."], "structure": {"cell": {"a": 7.705, "b": 10.788, "c": 5.462, "beta": 135.1}, "sites": [["Cu", "2a", 0, 0, 0], ["Cu", "2b", 0, 0.2795, 0.5], ["Ga", "2a", 0, 0.5131, 0], ["Al", "2b", 0, 0.7711, 0.5], ["Se", "4c", 0.2442, 0.1417, 0.9971], ["S", "4c", 0.249, 0.8897, 0.5072]], "relaxed_in": "r²SCAN", "starting_structure": "a calculated one from the Materials Project"}, "values": {"gap_slope_with_pressure_meV_per_GPa": 65.1, "gap_slope_with_log_volume_eV": -5.1, "least_direct_gap_slope_with_log_volume_eV": -5.1, "hydrostatic_bulk_modulus_GPa": 78.5}, "ground_state": {"method": "r²SCAN", "program": "dft", "energy_above_hull_meV_per_atom": 30, "band_gap_eV": 1.34, "magnetic_order": "none"}, "notes_on_the_results": {"notes": ["With 2% less and more volume (steps of 0.02 in ln V), and the shape and atoms relaxed, the pressure changes by +1.64 and −1.49 GPa, which is a bulk modulus of 78.5 GPa. Each 1% of volume changes a by 0.34%, b by 0.30% and c by 0.35%, and the angles too.", "The r²SCAN gap changes by +103 meV when squeezed and by −101 meV when stretched, so dE/d ln V is −5.10 eV and dE/dP is 65.1 meV per GPa.", "The gap stays direct, so the least direct gap has nearly the same slope."]}, "run_times": {"this_property": ["r²SCAN relaxation in a fixed cell, 7 runs (8 atoms, 245 k-points): from 17 s (3 steps) to 25 s (4 steps) on 16 vCPUs (AMD EPYC), summing to 2.5 min.", "r²SCAN single point with band energies, 3 runs (8 atoms, bands at 44 k-points): from 16 s (75 k-points) to 20 s (60 k-points) on 4 vCPUs (AMD EPYC), summing to 54 s.", "Together these used 43 vCPU-minutes."]}}